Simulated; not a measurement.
{"step": "CH3CHCH2* → CH2CHCH2* + H*", "face": "MnP-type RhSi(011)", "about": "Part of a network of reactions for the thermal atomic layer deposition of RhSi on itself. The slab was cut from the crystal at rev-vdW-DF2's lattice (a = 5.570, b = 3.107, c = 6.393 Å), and is 7.0 Å thick, with its lowest 50% of atoms held and Si outermost. In rev-vdW-DF2 it had the lowest surface energy of 38 endings of 9 low-index faces that aren't polar, each in its smallest cell, at chemical potentials midway between those of the film's equilibria with its two neighbouring solids. In rev-vdW-DF2's tests of this slab with Cl, CO and an adatom, a finer k-mesh than the energies' moved an energy of adsorption by up to 0.02 eV (1.2%), and more held layers by 0.05 eV (3.8%), where the percentages are of those energies' mean size. The film is taken to be this form of the crystal, though it may grow in another, or be amorphous.", "method": "Plane-wave PAW DFT in our DFT code. rev-vdW-DF2 made the structures and vibrations, from starts that learned potentials proposed, and r²SCAN+rVV10, optB88-vdW and RPBE are single points on those structures. optB88-vdW is close kin to rev-vdW-DF2, so their agreement shows little, and RPBE has no dispersion, so it binds large fragments too weakly. A star marks what is adsorbed. Each fragment is alone in its cell on a clean face, where a film that grows is crowded and rough. Energies are electronic, with no zero-point energy unless they say so. The slab is Rh48Si48, with its lowest 48 atoms held, in a cell of 1.58 nm² by 25 Å, with a dipole correction. Its k-mesh is 2×2 shifted for structures and 2×2 shifted for energies, which are extrapolated from a Gaussian smearing of 0.2 eV. Each energy had a search for lower electronic states. rev-vdW-DF2's also tested for a magnet, and the other methods have spin only where it found one. Wavenumbers are with the slab held still, so by the reduced mass the stretch of a bond to one of its atoms is too low, by up to about half where that atom is much the lighter. Reactants and products are each at their lowest found, and apart, from runs that aren't among those timed here. Free molecules and solids were relaxed in rev-vdW-DF2 too, in cells and meshes of their own, and each method has one cutoff for them and the slab. Atoms count as bonded within 1.22 times the sum of their covalent radii plus 0.1 Å, and hollows of different stacking aren't told apart.", "search": "The learned potential PET-MAD began 18 scans and 40 guesses with the bonds half made, and refined the lowest, which it also tried at 24 other places. Another learned potential climbed from 32 copies of the lowest tops. DFT tried 4 of the lowest paths, and a lower one may exist. Moves between sites and conformers are taken to be faster than the step. One calculator jumped between all these structures, which is the likely cause of any warning on its trajectory's energy.", "known_errors": ["Against 15 barriers of small molecules on Ru, Rh, Ir and NiAl, derived from measurements (three are those of functionals that match molecular beams, one of them RPBE), the mean absolute error was 0.41 eV (46% of the mean size) in rev-vdW-DF2, 0.50 (55%) in r²SCAN+rVV10, 0.35 (39%) in optB88-vdW and 0.16 (18%) in RPBE. On average rev-vdW-DF2 put the 7 from the gas 0.56 eV (77%) too low, the 5 splittings on the surface 0.29 eV (31%) too low and the 3 recombinations 0.28 eV (22%) too high. In rev-vdW-DF2, 29 differences between them of over 0.2 eV (0.87 on average) were 58% off, and 86% had the right sign. So rev-vdW-DF2 missed our pass mark (0.2 eV and 25%, with differences under 50% off and 85% right in sign). RPBE met it. Trends between faces are barely tested. No measured case had a halogen, a precursor or a large ligand, or was on Mo or a silicide.", "A random 162 steps were searched again on PET-MAD alone, about three times as hard and from another seed. In rev-vdW-DF2 its top was over 0.1 eV lower (about 14% of a typical barrier) in 24, and that much higher in 11. Only 10 of the lower ones were converged saddles that lead to the products, and those were at most 0.5 eV lower.", "As a test of the program alone, VASP made r²SCAN+rVV10 single points on the same structures for 1099 steps of smaller fragments without spin. Its barriers differed from our DFT code's by a mean 0.004 eV (0.6% of their mean size), and by at most 0.03."], "outcome": "The top is a saddle that was converged on DFT's forces, with a negative curvature along its mode. DFT relaxations from its two sides gave the structures before and after it. Those could stop at 0.05 eV/Å, so either may be a shelf and no true minimum.", "top_above_the_reactants_eV": {"rev-vdW-DF2": 0.62, "r²SCAN+rVV10": 0.63, "optB88-vdW": 0.7, "RPBE": 0.74, "range": "0.12 eV, 18% of their mean size (0.08 eV without RPBE)"}, "top_above_the_free_molecule_eV": {"rev-vdW-DF2": -0.34, "r²SCAN+rVV10": -0.46, "optB88-vdW": -0.33, "RPBE": 0.49, "range": "0.95 eV, 235% of their mean size (0.13 eV without RPBE)", "signs": "differ, but only by RPBE's"}, "reaction_energy_eV": {"rev-vdW-DF2": 0.0, "r²SCAN+rVV10": -0.06, "optB88-vdW": 0.02, "RPBE": 0.05, "range": "0.11 eV, of values near zero (0.08 eV without RPBE)", "signs": "differ, but only by RPBE's"}, "rates": {"about": "By transition-state theory, at kT/h over the highest in free energy of the top and the two sides, with no tunnelling, diffusion or count of equivalent paths. Where two fragments meet, a constant is per site, and is to be multiplied by both coverages. The adsorbate's atoms vibrate harmonically on a rigid slab, with imaginary modes and those under 50 cm⁻¹ raised to that, which understates the entropy of what is loosely bound.", "°C": [200, 300, 400], "forward": {"rev-vdW-DF2_zero_point_change_to_the_top_eV": -0.17, "rev-vdW-DF2_prefactor_over_the_top_at_300_°C_per_s": "1.6e+13", "log10_rate_constant_per_s": {"rev-vdW-DF2": [8.3, 9.3, 9.9], "r²SCAN+rVV10": [8.2, 9.1, 9.8], "optB88-vdW": [7.5, 8.6, 9.3], "RPBE": [7.0, 8.2, 9.0], "range": [1.3, 1.1, 0.9], "range_without_RPBE": [0.8, 0.7, 0.6]}}, "backward": {"rev-vdW-DF2_zero_point_change_to_the_top_eV": -0.06, "rev-vdW-DF2_prefactor_over_the_top_at_300_°C_per_s": "1.3e+13", "log10_rate_constant_per_s": {"rev-vdW-DF2": [7.1, 8.2, 9.0], "r²SCAN+rVV10": [6.3, 7.5, 8.4], "optB88-vdW": [6.5, 7.7, 8.5], "RPBE": [6.3, 7.6, 8.4], "range": [0.8, 0.7, 0.6], "range_without_RPBE": [0.8, 0.7, 0.6]}}, "from_the_gas": {"about": "Of an ideal gas that is trapped at every collision, and then either leaves or takes this step, on 15 sites a nm².", "collisions_per_site_and_s_at_10_Pa": [12000.0, 11000.0, 10000.0], "log10_chance_per_collision": {"rev-vdW-DF2": [-0.3, -0.8, -1.2], "r²SCAN+rVV10": [0.0, -0.1, -0.4], "optB88-vdW": [-0.4, -0.9, -1.3], "RPBE": [-8.8, -7.9, -7.3], "range": [8.8, 7.8, 6.9], "range_without_RPBE": [0.4, 0.8, 0.9]}}}, "in_rev-vdW-DF2": {"apart": {"CH3CHCH2*": "C to 1 Si (×2)", "CH2CHCH2*": "C to 1 Si (×2)", "H*": "H to 1 Si"}, "along_the_path": {"before": {"eV_against_the_top_on_the_structures_mesh": -0.24, "parting_C6–H8_Å": 1.11, "bonded": "no bond to the slab"}, "top": {"eV_against_the_top_on_the_structures_mesh": 0.0, "parting_C6–H8_Å": 1.47, "bonded": "C to 1 Si; H to 1 Rh"}, "after": {"eV_against_the_top_on_the_structures_mesh": -0.38, "parting_C6–H8_Å": 2.71, "bonded": "C to 1 Si; H to 2 Rh"}}, "at_the_top": {"bonds_to_the_slab_Å": {"C1–Si(s)": [2.02], "H8–Rh(s)": [1.79]}, "own_bonds_Å": {"C1–H2": 1.1, "C1–H3": 1.1, "C1–C4": 1.44, "C4–H5": 1.1, "C4–C6": 1.39, "C6–H7": 1.09, "C6–H9": 1.09}, "bader_charge_e": -0.35, "bader_charges_e": {"C1": -0.5, "H2": 0.03, "H3": 0.04, "C4": -0.0, "H5": 0.04, "C6": -0.08, "H7": 0.04, "H8": 0.04, "H9": 0.04}, "work_function_eV": {"clean": 4.84, "with_it": 4.52}, "d_band_centre_of_the_bonded_atoms_when_clean_eV": -2.05, "largest_move_of_a_slab_atom_Å": 0.24, "wavenumbers_cm-1": "635i 58 105 127 263 329 410 441 544 742 794 906 946 997 1002 1026 1127 1197 1260 1384 1435 1529 2965 3024 3036 3051 3108", "structure_Å": "C1 0.00 0.00 2.24; H2 1.04 0.14 2.57; H3 -0.38 -0.99 2.53; C4 -0.88 1.11 2.50; H5 -1.96 0.92 2.47; C6 -0.44 2.42 2.39; H7 0.60 2.66 2.63; H8 -0.19 2.43 0.94; H9 -1.15 3.24 2.54; Si(s) 0.17 -0.11 0.23; Rh(s) 0.43 2.20 -0.72"}}, "notes": ["No barrier was sought between the gas and its adsorbed state."], "run_times": ["a search for a fragment's poses with the learned potential PET-MAD (105 atoms): 466 s on 16 vCPUs (AMD EPYC).", "a search for a step's saddles with the learned potential PET-MAD (105 atoms): 766 s on 16 vCPUs (AMD EPYC).", "rev-vdW-DF2 search for a saddle and its ends in our DFT code, with the learned potential PET-MAD choosing the steps, 2 runs (105 atoms): 640 to 1,665 s each on 16 vCPUs (AMD EPYC).", "rev-vdW-DF2 relaxation of a slab in our DFT code (96 atoms): 34 s on 16 vCPUs (AMD EPYC).", "rev-vdW-DF2 single point on a slab in our DFT code, with a search for lower electronic states, 3 runs (96 to 105 atoms): 30 to 361 s each on 16 vCPUs (AMD EPYC, Intel Xeon).", "r²SCAN+rVV10 single point on a slab in our DFT code, with a search for lower electronic states, 2 runs (96 to 105 atoms): 138 to 445 s each on 16 vCPUs (AMD EPYC, Intel Xeon).", "optB88-vdW single point on a slab in our DFT code, with a search for lower electronic states, 2 runs (96 to 105 atoms): 26 to 46 s each on 16 vCPUs (AMD EPYC).", "RPBE single point on a slab in our DFT code, with a search for lower electronic states, 2 runs (96 to 105 atoms): 19 to 26 s each on 16 vCPUs (AMD EPYC).", "searches for saddles and their ends with a learned potential, and not DFT (105 atoms): 26 s on one shared H100.", "rev-vdW-DF2 force constants of an adsorbate by finite differences in our DFT code, 2 runs (105 atoms): 715 to 889 s each on 16 vCPUs (Intel Xeon)."]}